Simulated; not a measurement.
{"formula": "HfPd", "space_group": "Pm-3m", "property": "phonon spectrum", "method": {"name": "harmonic phonons by finite displacements in r²SCAN", "program": "Our DFT code for the forces and phonopy 4.13 for the interpolation, with our own scripts for the force constants and sums", "known_error": "In our tests of r²SCAN, 11 of 136 crystals with a measured structure had an imaginary mode, and in 7 crystals whose lowest mode was at 20i to 73i cm⁻¹, VASP's lay within 9 cm⁻¹ of it."}, "notes": ["The force constants are from frozen waves at 6 distinct wavevectors, on a superlattice that is at least 11 Å across.", "The electrons are smeared by 0.15 eV, which weakens any anomaly that comes from the Fermi surface.", "The zone's boundary is listed only where a wave doubles the cell.", "In a metal an imaginary mode can depend on the functional: in our test on a compound without moments, one of about 70i cm⁻¹ in r²SCAN was a real 75 in PBEsol.", "The k-points can move a metal's low modes far: in our tests a denser mesh raised one by half in one metal, and made a large imaginary one real in another.", "The dispersion's lines are in the reciprocal axes of the conventional cell, and run from Γ up to the wave that doubles the primitive cell. A point with * is interpolated, which is least sure for the lowest branches, and can make a real mode imaginary.", "A negative frequency is an imaginary one.", "The values leave out spin–orbit coupling."], "caution": "Some of these results are doubtful; see the notes after them.", "values": {"has_imaginary_modes": true, "most_imaginary_frequency_cm-1": -46, "most_imaginary_at": "M", "highest_frequency_cm-1": 154, "optical_frequencies_at_gamma_cm-1": [123, 123, 123], "frequencies_at_zone_boundary_cm-1": {"M": [-46, -46, 50, 76, 143, 143], "R": [47, 47, 47, 128, 128, 128], "X": [80, 80, 81, 82, 82, 154]}, "dispersion_cm-1": {"(ζ, 0, 0)": {"ζ = 0": [0, 0, 0, 123, 123, 123], "ζ = 1/8*": [18, 18, 46, 117, 119, 119], "ζ = 1/4*": [39, 39, 80, 109, 109, 115], "ζ = 3/8*": [61, 61, 82, 96, 96, 141], "ζ = 1/2": [80, 80, 81, 82, 82, 154]}, "(ζ, ζ, 0)": {"ζ = 0": [0, 0, 0, 123, 123, 123], "ζ = 1/8*": [15, 25, 65, 107, 115, 119], "ζ = 1/4": [12, 50, 63, 98, 115, 120], "ζ = 3/8*": [-35, -28, 59, 79, 134, 137], "ζ = 1/2": [-46, -46, 50, 76, 143, 143]}, "(ζ, ζ, ζ)": {"ζ = 0": [0, 0, 0, 123, 123, 123], "ζ = 1/8*": [25, 25, 76, 97, 115, 115], "ζ = 1/4*": [21, 47, 47, 109, 109, 116], "ζ = 1/3*": [-29, 51, 51, 115, 115, 124], "ζ = 3/8*": [-11, 50, 50, 120, 120, 125], "ζ = 1/2": [47, 47, 47, 128, 128, 128]}}, "density_of_states": {"bin_width_cm-1": 10, "percent_of_modes": [1, 3, 5, 5, 4, 7, 8, 5, 6, 6, 8, 10, 7, 8, 5, 0], "percent_imaginary": 11.9}, "mean_frequency_cm-1": null, "zero_point_energy_meV_per_atom": null, "vibrational_entropy_J_per_K_mol_atoms": null, "isochoric_heat_capacity_J_per_K_mol_atoms": null}, "structure": {"cell": {"a": 3.309}, "sites": [["Hf", "1a", 0, 0, 0], ["Pd", "1b", 0.5, 0.5, 0.5]], "relaxed_in": "r²SCAN", "starting_structure": "a calculated one from the Open Quantum Materials Database"}, "ground_state": {"method": "r²SCAN", "program": "our DFT code", "energy_above_hull_meV_per_atom": 87, "magnetic_order": "none"}, "notes_on_the_results": {"notes": ["The imaginary modes weren't calculated again with more k-points, although too few can make one where the bands are steep.", "There are imaginary modes at 2 of the 6 wavevectors that were calculated. The lowest calculated mode is 46i cm⁻¹ at M. It has 82% of its kinetic energy on Pd and 18% on Hf. Pd moves furthest. So the crystal, as calculated, would distort at 0 K, unless zero-point motion prevents it. Heat can make such a structure stable, which harmonic phonons can't show.", "The sums over the modes don't count as values, since they need every mode to be real. With every imaginary mode, which is 11.9% of all, taken as a real one of the same size, the sums over the zone give a mean frequency of 80 cm⁻¹, a zero-point energy of 14.9 meV per atom, and at 298 K an entropy of 53.2 and a heat capacity of 24.6 J/(K·mol of atoms).", "The remaining notes are on the crystal's structure and ground state.", "The crystal lies 87 meV per atom above another structure of this formula, one built by analogy in space group Cmcm."]}, "run_times": {"this_property": ["Our DFT code, r²SCAN single point (2 atoms, 6,912 k-points): 11 s on 4 vCPUs (AMD EPYC).", "Our DFT code, r²SCAN single point, 7 runs: from 19 s (2 atoms, 6,912 k-points) to 85 s (8 atoms, 1,728 k-points) on 16 vCPUs, summing to 5.1 min.", "phonopy, phonon spectrum and thermal properties from given force constants (2 atoms): 1 s on 4 vCPUs (Intel Xeon).", "phonopy, phonon density of states from given force constants (2 atoms): 2 s on 4 vCPUs (Intel Xeon).", "phonopy, phonon dispersion from given force constants (2 atoms): 1 s on 4 vCPUs (Intel Xeon).", "Together these used 83 vCPU-minutes."]}}